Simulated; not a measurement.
{"formula": "Gd3CdAlS7", "space_group": "P6_3", "property": "electronic permittivity and Born charges", "method": {"name": "HSE06 perturbation theory, with the ions held, on the structure from r²SCAN, in its magnetic order and averaged over that order's domains", "program": "dft", "known_error": "In our tests of HSE06 on 15 magnetic insulators, beside four in which it gave no value or didn't finish, the electronic permittivity was typically 6% from the measured one, and no crystal's mean error was much over 10%, except in two compounds of Eu, whose values were 20 and 51% too high."}, "notes": ["The indices and the reflectance, at normal incidence, hold well below the gap and above the vibrations, and the polarisability is by Clausius and Mossotti's relation. A single permittivity is a mean over directions, and the single index and the reflectance follow from the mean electronic permittivity. The principal indices are listed lowest first, and the birefringence is their spread.", "Tensors have x along a and y in the plane of a and b, and a Born tensor is that of the atom at its site's listed position, with a row for each direction of the field. An element's sites are numbered in the structure's order.", "The structure's stability wasn't tested in HSE06.", "The remaining notes are on the crystal's structure and ground state.", "The gap in r²SCAN is typically 20 to 30% too narrow, by our tests.", "r²SCAN can choose the wrong magnetic order, or give one to a crystal that really has none."], "caution": "The crystal's structure or ground state is in some doubt; see the notes after the results.", "values": {"electronic_permittivity": 6.27, "refractive_index": 2.5, "principal_refractive_indices": [2.496, 2.496, 2.52], "birefringence": 0.024, "reflectance_below_the_gap": 0.184, "electronic_polarisability_Å3_per_formula_unit": 39.7, "electronic_permittivity_tensor": [[6.23, 0, 0], [0, 6.23, 0], [0, 0, 6.35]], "born_charges_e": [{"site": "Gd", "mean": 4.04, "tensor": [[3.57, -0.07, 0.15], [0.04, 4.66, 0.54], [0.16, 0.08, 3.9]]}, {"site": "Cd", "mean": 2.43, "tensor": [[2.21, 0.01, 0], [-0.01, 2.21, 0], [0, 0, 2.86]]}, {"site": "Al", "mean": 2.68, "tensor": [[2.48, 0.04, 0], [-0.04, 2.48, 0], [0, 0, 3.09]]}, {"site": "S1", "mean": -2.38, "tensor": [[-2.21, -0.02, 0], [0.02, -2.21, 0], [0, 0, -2.7]]}, {"site": "S2", "mean": -2.33, "tensor": [[-2.49, 0.21, 0.25], [0.22, -2.38, -0.14], [0.39, -0.15, -2.11]]}, {"site": "S3", "mean": -2.63, "tensor": [[-2.74, -0.03, 0.19], [-0.12, -2.27, -0.47], [0.1, -0.33, -2.87]]}]}, "structure": {"cell": {"a": 9.806, "c": 6.263}, "sites": [["Gd", "6c", 0.1525, 0.3818, 0], ["Cd", "2a", 0, 0, 0.316], ["Al", "2b", "1/3", "2/3", 0.4234], ["S", "2b", "1/3", "2/3", 0.7835], ["S", "6c", 0.0957, 0.5734, 0.2683], ["S", "6c", 0.1104, 0.2556, 0.5837]], "relaxed_in": "r²SCAN", "starting_structure": "a calculated one from the Materials Project"}, "ground_state": {"method": "r²SCAN", "program": "dft", "energy_above_hull_meV_per_atom": 46, "magnetic_order": "antiferromagnetic", "kind_of_order_is_decided_in_this_method": false}, "notes_on_the_results": {"notes": ["The remaining notes are on the crystal's structure and ground state.", "The magnetic order is undecided, since the lowest states are too close to rank with confidence."]}, "run_times": {"this_property": ["HSE06 single point (24 atoms, 12 k-points, spin-polarised): 95 s on 16 vCPUs (AMD EPYC).", "HSE06 DFPT permittivity and Born charges with their ground state (24 atoms, 12 k-points, further k-points of its own for the field's response, spin-polarised): 22 min on 32 vCPUs (AMD EPYC).", "Together these used 12 vCPU-hours."]}}